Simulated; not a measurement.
{"formula": "YAg(SeO4)2", "space_group": "R-3", "property": "large polarons", "method": {"name": "r²SCAN, by Fröhlich's model and Feynman's solution of it, from the band masses, the Born charges and the vibrations at Γ", "program": "dft", "known_error": "In our tests on six simple semiconductors and halides, the electrons' coupling lay within 20% of the value that follows from measurements in five (listed by Devreese, arXiv:cond-mat/0004497) and was half of it in CuCl (whose measured phonon we took from memory), and holes, edges of d or f bands and compounds of Pb, Bi or Po weren't tested."}, "notes": ["Spin–orbit coupling is left out. Where an edge is made of the levels of Se, other than s levels, it can change that carrier's mass severalfold, and the other values change with the mass.", "Masses are in electron masses, at the polar phonons' energy from each band edge, and α is the Fröhlich coupling. The model leaves out short-range forces, which can trap a carrier whatever its α.", "Here k is in the reciprocal vectors of the cell that is given.", "The remaining notes are on the crystal's structure and ground state.", "r²SCAN puts Cu's and Ag's filled d levels too high, so such a compound's gap is typically 0.8 to 1.5 eV too narrow, and can close."], "caution": "Some of these results are doubtful; see the notes after them.", "structure": {"cell": {"a": 5.141, "c": 21.967}, "sites": [["Ag", "3a", 0, 0, 0], ["Y", "3b", 0, 0, 0.5], ["Se", "6c", 0, 0, 0.2552], ["O", "6c", 0, 0, 0.3287], ["O", "18f", -0.0066, 0.2972, 0.228]], "relaxed_in": "r²SCAN", "starting_structure": "a calculated one from the Alexandria database"}, "values": {"electron_frohlich_coupling": null, "electron_polaron_binding_meV": null, "electron_polaron_mass_m_e": null, "hole_frohlich_coupling": null, "hole_polaron_binding_meV": null, "hole_polaron_mass_m_e": null, "mean_longitudinal_polar_phonon_meV": null}, "ground_state": {"method": "r²SCAN", "program": "dft", "energy_above_hull_meV_per_atom": 50, "magnetic_order": "none"}, "notes_on_the_results": {"notes": ["A vibration at Γ is imaginary, at 42i cm⁻¹, so the crystal would distort. That vibration's kinetic energy is 49% Ag and 39% O.", "ε∞ is 3.22. What follows is for the undistorted crystal, and leaves out any vibration that stays imaginary with the long wave's own field. By the others, 1/ε∞ − 1/ε₀, as a mean over directions, is 0.253. The longitudinal polar modes that screen most lie between 5 and 111 meV. One mean stands for them only roughly. Of all this, only ε∞ counts as a value.", "Electrons, at Γ: the conductivity mass is 0.49, and α uses ⟨√m⟩² = 0.49. Summed over the polar modes, α is 4.51, and with a mean phonon of 28 meV the length √(ħ/2mω) is 16.7 Å. The polaron is bound by 135 meV, and its mass is 1.5. None of these numbers for the electrons counts as a value, since the crystal would distort.", "Holes, at the zone-boundary point k = (0.5, 0, 0.5): the conductivity mass is 2.7, and α uses ⟨√m⟩² = 3.6. Summed over the polar modes, α is 12.50, and with a mean phonon of 28 meV the length √(ħ/2mω) is 6.2 Å. The polaron is bound by 538 meV, and its mass is 3200. With the band's anisotropy, the coupling is taken to add to the polaron's mass as α = 16.41 would in a round band. By direction and band, the masses run from about 1.1 to 11 or more, so one mass stands for them only roughly. The polaron's binding and mass are unsure, since so strongly coupled a carrier may well trap itself and hop, which a large polaron's model doesn't describe. None of these numbers for the holes counts as a value, since the crystal would distort."]}, "run_times": {"this_property": ["r²SCAN DFPT Γ-point phonons, permittivity and Born charges with their ground state (12 atoms, 81 k-points, further k-points of its own for the field's response): 20 s on 16 vCPUs (Intel Xeon).", "r²SCAN single point with band energies (12 atoms, 81 k-points, bands at 77 k-points): 14 s on 4 vCPUs (Intel Xeon).", "r²SCAN single point with band energies (12 atoms, 81 k-points, bands at 189 k-points): 15 s on 16 vCPUs (Intel Xeon).", "Together these used 10 vCPU-minutes."]}}